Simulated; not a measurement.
{"formula": "CaLaNS", "space_group": "R3m", "property": "lattice thermal conductivity", "of": {"temperature_K": 600}, "method": {"name": "the phonons' Boltzmann equation with three-phonon, four-phonon and isotope scattering, and wave-like tunnelling between branches, on forces from r²SCAN", "program": "The DFT code, phono3py 4.13 and FourPhonon 1.3, with our own scripts for the force constants", "known_error": "In our test of r²SCAN near 300 K on 7 crystals with such strongly damped phonons, it was typically a factor of 1.4 from the measured value, and mostly too low."}, "notes": ["The crystal is taken as perfectly ordered, and any mixing of its elements on one kind of site, as in a solid solution, would usually lower the conductivity, and greatly if their masses differ widely.", "The conductivity is a mean over directions, for the perfect lattice as it is at 0 K, whether or not that survives to this temperature.", "The force constants were fitted to the forces in 150 randomly displaced supercells, with Born charges found by perturbation theory with r²SCAN.", "The strongest bonds set the cubic forces' share, which says little of a loosely held atom.", "The carriers' medians are weighted by the heat that each mode carries, and that of the free path needn't be the product of the other two. These medians follow whichever modes still carry the heat, so more scattering can raise them.", "Branches are counted from the lowest at each wavevector.", "The phonons' mesh has 3,249 wavevectors, and a listed mode's share of the heat is that of all its equivalent wavevectors together. The modes nearest Γ also stand for the longer waves that the mesh misses, so their shares, and those of the lowest frequencies, depend on the mesh. The four-phonon rates are sampled at random, so the lifetime and share of a mode that is scattered mostly that way can be far off.", "Tunnelling between branches is in the conductivity, and is left out of the shares of the heat and of the medians.", "Wavevectors q are in the reciprocal axes of the conventional cell.", "The remaining notes are on the crystal's structure and ground state.", "The gap in r²SCAN is typically 20 to 30% too narrow, by our tests."], "caution": "Some of these results are doubtful; see the notes after them.", "values": {"conductivity_W_per_m_K": 2.5, "conductivity_by_axis_W_per_m_K": {"a": 2.6, "b": 2.6, "c": 2.2}, "isotopically_pure_conductivity_W_per_m_K": 2.5, "conductivity_in_100_nm_grains_W_per_m_K": 2.0, "conductivity_by_axis_within_one_100_nm_grain_W_per_m_K": {"a": 2.2, "b": 2.2, "c": 1.6}, "frequency_below_which_heat_is_carried_in_100_nm_grains_cm-1": {"50%": 81, "90%": 209}, "percent_of_heat_by_the_lowest_three_branches_in_100_nm_grains": 75, "lattice_thermal_diffusivity_mm2_per_s": 1.3, "isochoric_heat_capacity_MJ_per_m3_K": 1.94, "heat_carriers": {"median_free_path_nm": 9.9, "median_speed_km_per_s": 2.7, "median_lifetime_ps": 3.4, "percent_of_heat_capacity_that_carries_half_the_heat": 1.7}, "frequency_below_which_heat_is_carried_cm-1": {"50%": 68, "90%": 173}, "percent_of_heat_by_frequency_cm-1": {"0 to 50": 36, "50 to 100": 35, "100 to 150": 16, "150 to 200": 4, "200 to 250": 4, "250 to 300": 2, "over 300": 3}, "percent_of_heat_by_branch": {"1": 19, "2": 33, "3": 27, "4": 7, "5": 4, "6": 2, "7 to 12": 8}, "modes_that_carry_the_most_heat": [{"branch": 3, "at": "q = (1/19, 0, 0)", "equivalent_wavevectors": 6, "frequency_cm-1": 29, "speed_km_per_s": 5.4, "lifetime_ps": 22, "percent_of_heat": 4.6}, {"branch": 3, "at": "q = (0, 0, 1/3)", "equivalent_wavevectors": 2, "frequency_cm-1": 33, "speed_km_per_s": 5.6, "lifetime_ps": 46, "percent_of_heat": 4.2}, {"branch": 2, "at": "q = (0, 1/19, 1/3)", "equivalent_wavevectors": 6, "frequency_cm-1": 25, "speed_km_per_s": 3.2, "lifetime_ps": 39, "percent_of_heat": 2.7}, {"branch": 2, "at": "q = (1/19, 0, 1/3)", "equivalent_wavevectors": 6, "frequency_cm-1": 25, "speed_km_per_s": 3.2, "lifetime_ps": 31, "percent_of_heat": 2.0}, {"branch": 3, "at": "q = (0, 1/19, 1/3)", "equivalent_wavevectors": 6, "frequency_cm-1": 45, "speed_km_per_s": 5.5, "lifetime_ps": 9.0, "percent_of_heat": 1.8}, {"branch": 1, "at": "q = (1/19, 0, 1/3)", "equivalent_wavevectors": 6, "frequency_cm-1": 25, "speed_km_per_s": 3.1, "lifetime_ps": 28, "percent_of_heat": 1.8}, {"branch": 1, "at": "q = (1/19, 0, 0)", "equivalent_wavevectors": 6, "frequency_cm-1": 14, "speed_km_per_s": 2.7, "lifetime_ps": 34, "percent_of_heat": 1.7}, {"branch": 2, "at": "q = (1/19, 1/19, 1/3)", "equivalent_wavevectors": 12, "frequency_cm-1": 34, "speed_km_per_s": 3.0, "lifetime_ps": 13, "percent_of_heat": 1.3}], "heat_capacity_weighted_anharmonic_linewidth_percent_of_frequency": 5.1, "cubic_forces_at_classical_thermal_displacements_percent_of_harmonic": 21, "four_phonon_percent_of_heat_carrying_phonons_scattering": 16, "tunnelling_percent_of_conductivity": 9}, "structure": {"cell": {"a": 3.855, "c": 19.351}, "sites": [["Ca", "3a", 0, 0, 0], ["La", "3a", 0, 0, 0.4754], ["N", "3a", 0, 0, 0.7494], ["S", "3a", 0, 0, 0.2471]], "relaxed_in": "r²SCAN", "starting_structure": "a calculated one from the Alexandria database"}, "ground_state": {"method": "r²SCAN", "program": "dft", "energy_above_hull_meV_per_atom": 65, "magnetic_order": "none"}, "notes_on_the_results": {"notes": ["The conductivity would be 19% higher without four-phonon scattering, and unchanged in the relaxation-time approximation.", "Our own correction for the longest sound waves, which phono3py's mesh samples poorly, gives 9% of the conductivity.", "The grains' walls are taken to scatter every phonon. The conductivity in grains includes 0.23 W/(m K) of tunnelling, which was calculated again with the walls' scattering added to the modes' widths. The values by axis within one grain include tunnelling.", "Tunnelling isn't calculated again for the mean values without four-phonon scattering and with one isotope of each element, but is held at 0.23 W/(m K).", "By the fitted force constants, the lowest optical mode at Γ is 113 cm⁻¹, moving the atoms mostly perpendicular to c, with 52% of its kinetic energy on Ca, 32% on La and 16% on S; and the lowest mode of the waves that double the cell, at q = (0, 0, 3/2), is 61 cm⁻¹, moving the atoms mostly perpendicular to c, with 91% of its kinetic energy on La. A mode can be low because its atoms are heavy, so these shares needn't show which atom is held most loosely.", "At 600 K its phonons are strongly damped. Heat then also shifts their frequencies, which is left out, and can change the value by a third or more.", "A separate calculation of its harmonic spectrum, by frozen waves, found no imaginary mode at its own wavevectors."]}, "run_times": {"this_property": ["Drawing of randomly displaced supercells: 1 s on 4 vCPUs (Intel Xeon).", "r²SCAN single point, 152 runs: from 5 s (24 atoms, 4 k-points) to 25 s (32 atoms, 12 k-points) on 4 vCPUs (AMD EPYC), summing to 26 min.", "r²SCAN single point, 2 runs (32 atoms, 18 k-points): 13 s each on 16 vCPUs (AMD EPYC).", "r²SCAN DFPT permittivity and Born charges with their ground state (4 atoms, 196 k-points, further k-points of its own for the field's response): 14 s on 4 vCPUs (AMD EPYC).", "phono3py and FourPhonon, phonon Boltzmann transport with three-phonon scattering and randomly sampled four-phonon processes, after a fit of force constants to given forces (4 atoms, 3,249 three-phonon q-points): 7.9 min on 16 vCPUs (AMD EPYC).", "Together these used 3.9 vCPU-hours."]}}